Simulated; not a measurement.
{"formula": "C12H20CuN10O6", "space_group": "P-1", "property": "band gap", "method": {"name": "HSE06, without phonons or spin–orbit coupling", "program": "dft", "known_error": "In our tests on nine magnetic oxides of copper, HSE06's gap was always wider than the measured one, by 1.4 eV on average."}, "notes": ["Excitations within a partly filled d shell can absorb light far below this gap.", "Coordinates of k are in the reciprocal axes of the conventional cell.", "The remaining notes are on the crystal's structure and ground state.", "r²SCAN+rVV10 can choose the wrong magnetic order, or give one to a crystal that really has none."], "caution": "The crystal's structure or ground state is in some doubt; see the notes after the results.", "values": {"band_gap_eV": 4.25, "gap_type": "direct", "valence_top_at": "zone-boundary point k = (0.5, 0.5, 0)", "conduction_bottom_at": "zone-boundary point k = (0.5, 0.5, 0)", "least_direct_gap_eV": 4.25, "sizes_of_the_largest_moments_within_atomic_spheres_μB": {"Cu": 0.74}}, "structure": {"cell": {"a": 5.32, "b": 9.178, "c": 9.26, "alpha": 74.36, "beta": 77.36, "gamma": 86.46}, "sites": [["Cu", "1a", 0, 0, 0], ["C", "2i", 0.0231, 0.3732, 0.1847], ["C", "2i", 0.1363, 0.2987, 0.0718], ["C", "2i", 0.1929, 0.7077, 0.7292], ["C", "2i", 0.367, 0.3433, 0.947], ["C", "2i", 0.3838, 0.6745, 0.5997], ["C", "2i", 0.3911, 0.9362, 0.7695], ["O", "2i", 0.0462, 0.1413, 0.575], ["O", "2i", 0.1157, 0.3484, 0.6315], ["O", "2i", 0.1733, 0.8107, 0.2162], ["N", "2i", -0.0003, 0.8236, 0.9115], ["N", "2i", 0.0024, 0.7716, 0.3374], ["N", "2i", 0.2027, 0.8274, 0.7903], ["N", "2i", 0.3349, 0.0243, 0.861], ["N", "2i", 0.3938, 0.0608, 0.3355], ["H", "2i", 0.0845, 0.4766, 0.201], ["H", "2i", 0.2496, -0.0123, 0.3456], ["H", "2i", 0.3105, 0.5825, 0.5672], ["H", "2i", 0.3349, 0.3271, 0.84], ["H", "2i", 0.3507, 0.1332, 0.4026], ["H", "2i", 0.4067, 0.4626, 0.9279], ["H", "2i", 0.4189, 0.7718, 0.4996], ["H", "2i", 0.4795, 0.0976, 0.8465], ["H", "2i", 0.43, 0.3613, 0.3704], ["H", "2i", 0.4621, 0.7214, 0.0267]], "relaxed_in": "r²SCAN+rVV10", "starting_structure": "a measured one from the Crystallography Open Database"}, "ground_state": {"method": "r²SCAN+rVV10", "program": "dft", "energy_above_hull_meV_per_atom": 328, "band_gap_eV": 2.0, "magnetic_order": "ferromagnetic", "kind_of_order_is_decided_in_this_method": false}, "notes_on_the_results": {"notes": ["Both edges belong to the minority spin.", "The conduction bands are as low at the zone-boundary point k = (0, 0.5, 0.5), to within 0.01 eV.", "The remaining notes are on the crystal's structure and ground state.", "Its volume ends 8% smaller than in the measured structure from which it began. The calculation leaves out thermal and zero-point expansion.", "The magnetic order is undecided, since the lowest states are too close to rank with confidence."]}, "run_times": {"this_property": ["HSE06 single point with band energies (49 atoms, 16 k-points, bands at 5 k-points, spin-polarised): 69 s on 16 vCPUs (Intel Xeon)."]}}